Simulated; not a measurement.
{"material": "Al0.75Sc0.25N with La on 8.33% of the cation sites, as a (0001) film at +1% biaxial strain", "series": ["Wurtzites with 4 La on cation sites, in a cell of 48 formula units, as a film at +1% strain: the host changes", "Al0.75Sc0.25N with 4 X on cation sites, in a cell of 48 formula units, as a film at +1% strain: the element X changes", "Al0.75Sc0.25N with 4 La on cation sites, in a cell of 48 formula units, as a film: the strain changes", "Al0.75Sc0.25N with n La on cation sites, in a cell of 48 formula units, as a film at +1% strain: the number n changes"], "method": "Plane-wave PAW DFT in our DFT code, with static nuclei, in a neutral periodic cell of 48 formula units, Al32Sc12La4N48. Structures were searched with the learned potential PET-MAD, which also proposed the steps, and relaxed on r²SCAN+rVV10's forces at the k-point (¼, ¼, ¼). Values in r²SCAN, PBEsol and LDA are each relaxed again in that functional, on its own lattice, and HSE06's are single points on the r²SCAN+rVV10 structures. Energies, gaps and charges are taken on four k-points that include Γ, after a search for lower electronic states, which also tries spin in the main method, and in the others if the gap is narrow. A gap is between the last filled and the first empty level there, a defect's included. The smooth cutoff is centred at 570 eV, or 510 eV in HSE06. The film is a bulk cell with no surfaces, whose plane is held at this strain from the same composition's stress-free wurtzite phase (positive is tensile). Its height is free. The cations are in one fixed quasi-random arrangement. Coordinations are Hoppe's effective ones, with their weighted bond lengths. The dopants' and vacancies' sites aren't searched again in the reversed state, so it can differ in energy. Uniform reversal is a climbing elastic band on which the columns of atoms along c are held in step. The atoms are otherwise free. A barrier is its top over the starting state. That top wasn't tested for a second unstable direction, so a lower way may lie beside it. The polarisation is half the charge that a reversal moves along c, by Berry phases. Those phases, and the images' and the reversed state's energies, are at (¼, ¼, ¼). The steepest slope is the field along c at which the band's own path would run downhill throughout. Nothing is relaxed in a field, so it only estimates the intrinsic coercive field. Real films switch by nuclei and moving walls, at lower fields. The free path holds no atoms, and its barrier depends on the cell's size. It was searched with PET-MAD, on which its way between the saddles rests. The other methods have only the saddle that is highest in the main one.", "known_errors": ["The checks against measurements give mean differences, for r²SCAN+rVV10 unless another method is named. Our marks were set beforehand. A value's is in brackets, and changes between compositions or stresses have to be within 50% of their size, with 80% going the right way.", "The polarisation, against the remanent one of AlScN, AlBN, AlYN, AlGdN, GaScN and ZnMgO films: 7% off on 15 values (mark 10%); the changes are 37% off; 6 of 6 go the right way. This met our marks.", "The steepest slope of a uniform reversal's energy against its polarisation, in stress-free cells, against alloy films' coercive fields: 4.0 times as large on 9 values (mark 50%). This missed our marks. In clamped AlScN it's 6 times. Films switch by nuclei and moving walls.", "That slope's relative changes, against those of coercive fields: the changes are 39% off; 12 of 14 go the right way. This met our marks.", "Barriers have no measured values. Other dopants weren't checked, nor the effects of vacancies.", "VASP's r²SCAN+rVV10 differs by 1% on 6 barriers (of 228 meV per formula unit on average).", "In undoped crystals, on 24 barriers (of 409 meV per formula unit on average), the differences from the RPA are 3% for r²SCAN+rVV10, 4% for r²SCAN, 8% for PBEsol, 4% for LDA and 2% for HSE06.", "The free path is searched twice, the second time harder, and the lower sound one is kept. ", "Our DFT code warns that the Berry phases' mesh is coarse, but 2×2×4 k-points changed 7 polarisations by 0.2% at most.", "Another quasi-random arrangement of the dopants changed 12 uniform barriers by 4% on average, and 19 meV per formula unit at most."], "starting_state": {"r²SCAN+rVV10": {"a_A": 3.325, "c_A": 5.04, "c_over_a": 1.516, "mean_u": 0.398, "least_and_most_buckling_of_a_column_A": [0.17, 0.65], "volume_per_cation_site_A3": 24.13, "by_element": {"Al": {"coordination": 3.9, "bond_A": 1.92, "bader_charge_e": 2.48}, "La": {"coordination": 4.1, "bond_A": 2.336, "bader_charge_e": 1.8}, "Sc": {"coordination": 4.0, "bond_A": 2.103, "bader_charge_e": 1.89}, "N": {"coordination": 3.6, "bond_A": 1.96, "bader_charge_e": -2.28}}, "mean_stress_in_the_plane_GPa": 2.8}, "gap_eV": {"r²SCAN+rVV10": 2.88, "HSE06": 3.71}}, "uniform_reversal": {"by the layered hexagonal structure": {"motion": "Each buckled layer flattens, and buckles the other way.", "barrier_meV_per_formula_unit": {"r²SCAN+rVV10": 282.7, "r²SCAN": 288.0, "PBEsol": 237.0, "LDA": 240.3, "HSE06": 278.1}, "polarisation_uC_per_cm2": {"r²SCAN+rVV10": 105.0, "r²SCAN": 105.3, "PBEsol": 102.9, "LDA": 103.8}, "steepest_slope_as_a_field_there_and_back_MV_per_cm": {"r²SCAN+rVV10": [25.2, 23.9], "r²SCAN": [25.4, 24.2], "PBEsol": [21.6, 20.7], "LDA": [22.3, 21.2]}, "reversed_state's_energy_meV_per_formula_unit": {"r²SCAN+rVV10": 24.2, "r²SCAN": 23.0, "PBEsol": 21.5, "LDA": 23.9}, "r²SCAN+rVV10": {"anions'_mean_travel_against_the_cations_A": 1.048, "effective_charge_of_an_anion_over_that_travel_e": -3.02, "images": {"charge_switched_uC_per_cm2": [0.0, 5.0, 14.7, 31.0, 54.0, 80.0, 107.0, 133.1, 157.9, 179.2, 194.6, 204.3, 210.0], "energy_meV_per_formula_unit": [0.0, 9.1, 41.2, 101.0, 183.7, 255.0, 282.4, 257.0, 193.3, 121.3, 66.4, 34.3, 24.2], "largest_force_left_eV_per_A": 0.07}}, "top": {"r²SCAN+rVV10": {"a_A": 3.325, "c_A": 4.636, "c_over_a": 1.394, "mean_u": 0.5035, "least_and_most_buckling_of_a_column_A": [-0.04, 0.0], "volume_per_cation_site_A3": 22.19, "by_element": {"Al": {"coordination": 3.5, "bond_A": 1.876, "bader_charge_e": 2.5}, "La": {"coordination": 4.4, "bond_A": 2.282, "bader_charge_e": 1.74}, "Sc": {"coordination": 4.1, "bond_A": 2.057, "bader_charge_e": 1.86}, "N": {"coordination": 3.4, "bond_A": 1.917, "bader_charge_e": -2.28}}, "mean_stress_in_the_plane_GPa": -18.1}, "gap_eV": {"r²SCAN+rVV10": 1.82, "HSE06": 2.51}}}}, "lowest_free_path_found": {"search": "PET-MAD relaxed 10 paths, towards 1 reversed state. The one that was kept, by its r²SCAN+rVV10 top, began as the route by the layered hexagonal structure, taken by single columns. It has 21 high summits in PET-MAD, of which r²SCAN+rVV10 refined 1.", "barrier_meV_per_formula_unit": {"r²SCAN+rVV10": 56.2, "r²SCAN": 53.4, "PBEsol": 53.0, "LDA": 55.6, "HSE06": 52.8}, "r²SCAN+rVV10": {"barrier_eV_per_cell": 2.7, "barrier_over_the_lowest_uniform_one": 0.2, "columns_at_the_top": {"under a fifth of the way": 9, "on their way": 2, "over four fifths of the way": 13}}, "top": {"r²SCAN+rVV10": {"a_A": 3.325, "c_A": 5.076, "c_over_a": 1.527, "mean_u": 0.5214, "least_and_most_buckling_of_a_column_A": [-0.66, 0.65], "volume_per_cation_site_A3": 24.3, "by_element": {"Al": {"coordination": 3.9, "bond_A": 1.911, "bader_charge_e": 2.49}, "La": {"coordination": 4.0, "bond_A": 2.335, "bader_charge_e": 1.81}, "Sc": {"coordination": 4.0, "bond_A": 2.095, "bader_charge_e": 1.89}, "N": {"coordination": 3.6, "bond_A": 1.949, "bader_charge_e": -2.28}}, "mean_stress_in_the_plane_GPa": 1.0}, "gap_eV": {"r²SCAN+rVV10": 2.68, "HSE06": 3.54}}}, "changes": {"from": "Al0.75Sc0.25N with La on 8.33% of the cation sites, as a (0001) film at 0% biaxial strain", "the barrier to uniform reversal by the layered hexagonal structure, in meV per formula unit": {"r²SCAN+rVV10": -61.0, "r²SCAN": -59.3, "PBEsol": -59.5, "LDA": -62.1, "HSE06": -59.9, "methods_agree_on_the_sign": "yes"}, "the barrier on the lowest free path found, in meV per formula unit": {"r²SCAN+rVV10": -6.5, "r²SCAN": -5.4, "PBEsol": -8.7, "LDA": -9.7, "HSE06": -5.6, "methods_agree_on_the_sign": "yes"}, "the polarisation that reverses by the layered hexagonal structure, in μC/cm²": {"r²SCAN+rVV10": -5.6, "r²SCAN": -5.5, "PBEsol": -6.1, "LDA": -6.3, "methods_agree_on_the_sign": "yes"}}, "r²SCAN+rVV10_structure_at_the_top_by_the_layered_hexagonal_structure": {"cell_A": [[9.974, 0.0, 0.0], [0.0, 11.517, 0.0], [0.0, 0.0, 9.272]], "fractional_positions": {"Al": "0.0014 0.0000 0.9778; 0.1630 0.2457 0.0040; 0.0057 0.1560 0.2394; 0.1709 0.4076 0.2301; 0.9982 0.9961 0.4697; 0.1665 0.2437 0.4524; 0.9990 0.1418 0.7115; 0.0041 0.4940 0.9930; 0.1681 0.9264 0.2330; 0.9941 0.4959 0.4610; 0.1633 0.7532 0.4851; 0.9883 0.6765 0.7120; 0.1613 0.9175 0.7139; 0.3399 0.1716 0.2255; 0.4996 0.4115 0.2348; 0.5089 0.2478 0.4713; 0.3311 0.5002 0.9822; 0.4971 0.7598 0.9700; 0.4983 0.9282 0.2251; 0.4992 0.7612 0.4749; 0.5015 0.9218 0.7218; 0.8520 0.2321 0.9940; 0.6669 0.1634 0.2318; 0.6667 0.0015 0.4692; 0.8369 0.2353 0.4581; 0.6729 0.1521 0.7175; 0.8324 0.7627 0.9546; 0.8306 0.9336 0.2373; 0.6653 0.5049 0.4660; 0.8293 0.7610 0.4865; 0.6651 0.6861 0.7003; 0.8312 0.9232 0.7079", "La": "0.1503 0.4021 0.7309; 0.9934 0.6778 0.2254; 0.8183 0.3991 0.7275; 0.6790 0.5149 0.9693", "Sc": "0.1591 0.7490 0.9570; 0.3231 0.0024 0.9763; 0.5087 0.2500 0.9772; 0.3327 0.0010 0.4712; 0.3379 0.1628 0.7231; 0.5002 0.4179 0.7088; 0.3385 0.6706 0.2233; 0.3300 0.4988 0.4653; 0.3388 0.6759 0.7179; 0.6732 0.9949 0.9770; 0.8334 0.4000 0.2317; 0.6596 0.6819 0.2400", "N": "0.0017 0.9958 0.2364; 0.1700 0.2427 0.2296; 0.0069 0.1588 0.4598; 0.1536 0.4049 0.4631; 0.9980 0.9874 0.7134; 0.1535 0.2106 0.7291; 0.0100 0.1570 0.9939; 0.1685 0.4164 0.0018; 0.0101 0.4818 0.2435; 0.1848 0.7731 0.2238; 0.9959 0.6701 0.4859; 0.1553 0.9126 0.4757; 0.9821 0.5231 0.7143; 0.1519 0.7568 0.7227; 0.9743 0.6554 0.9561; 0.1525 0.9182 0.9727; 0.3317 0.0096 0.2288; 0.5060 0.2484 0.2273; 0.3386 0.1809 0.4721; 0.5102 0.4089 0.4709; 0.3315 0.9859 0.7216; 0.5250 0.2423 0.7256; 0.3260 0.1775 0.9812; 0.4842 0.4200 0.9788; 0.3344 0.4870 0.2344; 0.4946 0.7725 0.2343; 0.3323 0.6813 0.4763; 0.5105 0.9207 0.4704; 0.3349 0.5066 0.7183; 0.5105 0.7667 0.7122; 0.3456 0.6629 0.9737; 0.4926 0.9154 0.9788; 0.6633 0.0045 0.2258; 0.8375 0.2243 0.2437; 0.6668 0.1622 0.4674; 0.8298 0.4074 0.4662; 0.6647 0.9949 0.7236; 0.8397 0.2073 0.7122; 0.6883 0.1691 0.9837; 0.8695 0.3891 0.9990; 0.6567 0.4993 0.2424; 0.8135 0.7819 0.2359; 0.6649 0.6762 0.4726; 0.8302 0.9257 0.4775; 0.6486 0.5308 0.6967; 0.8290 0.7625 0.7062; 0.6657 0.7060 0.9670; 0.8510 0.9168 0.9712"}}, "run_times": ["one route's r²SCAN+rVV10 relaxations and elastic bands in our DFT code, with starts and steps from PET-MAD (96 atoms): 639 s on 8 vCPUs (AMD EPYC).", "a search for paths with PET-MAD, and its r²SCAN+rVV10 saddles in our DFT code, 2 runs (96 atoms): 2,743 to 5,467 s each on 16 vCPUs (Intel Xeon).", "r²SCAN+rVV10 single points in our DFT code, with a search for lower electronic states and Bader charges (96 atoms): 643 s on 8 vCPUs (Intel Xeon).", "the phases, bands and saddle relaxed again in r²SCAN, in our DFT code, with steps from PET-MAD (96 atoms): 480 s on 8 vCPUs (AMD EPYC).", "r²SCAN single points in our DFT code, with a search for lower electronic states (96 atoms): 199 s on 8 vCPUs (AMD EPYC).", "the phases, bands and saddle relaxed again in PBEsol, in our DFT code, with steps from PET-MAD (96 atoms): 589 s on 8 vCPUs (Intel Xeon).", "PBEsol single points in our DFT code, with a search for lower electronic states (96 atoms): 105 s on 8 vCPUs (Intel Xeon).", "the phases, bands and saddle relaxed again in LDA, in our DFT code, with steps from PET-MAD (96 atoms): 646 s on 8 vCPUs (Intel Xeon).", "LDA single points in our DFT code, with a search for lower electronic states (96 atoms): 52 s on 8 vCPUs (AMD EPYC).", "HSE06 single points in our DFT code, with a search for lower electronic states (96 atoms): 958 s on 16 vCPUs (Intel Xeon).", "r²SCAN+rVV10 single points in our DFT code, with a search for lower electronic states and Berry phases (96 atoms): 421 s on 8 vCPUs (AMD EPYC).", "r²SCAN single points in our DFT code, with a search for lower electronic states and Berry phases (96 atoms): 661 s on 8 vCPUs (Intel Xeon).", "PBEsol single points in our DFT code, with a search for lower electronic states and Berry phases (96 atoms): 163 s on 8 vCPUs (Intel Xeon).", "LDA single points in our DFT code, with a search for lower electronic states and Berry phases (96 atoms): 165 s on 8 vCPUs (Intel Xeon)."]}